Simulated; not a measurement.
{"step": "H2O* + Cl* → HCl* + OH*", "covered_by": "Cl*, 6 in the cell, or 5.9 a nm²", "face": "Ru(0001)", "about": "Part of a network of reactions for the thermal atomic layer deposition of Ru on itself. The slab was cut from the crystal at rev-vdW-DF2's lattice (a = 2.711, c = 4.276 Å), and is 6.4 Å thick, with its lowest 50% of atoms held. In rev-vdW-DF2's tests of this slab with Cl, CO and an adatom, a finer k-mesh than the energies' moved an energy of adsorption by up to 0.01 eV (0.5%), a wider cell (where the site was the same) by 0.01 eV (0.6%), and more held layers by 0.07 eV (3.3%), where the percentages are of those energies' mean size.", "method": "Plane-wave PAW DFT in our DFT code. rev-vdW-DF2 made the structures and vibrations, from starts that learned potentials proposed, and r²SCAN+rVV10, optB88-vdW and RPBE are single points on those structures. optB88-vdW is close kin to rev-vdW-DF2, so their agreement shows little. RPBE has no dispersion, so it binds large fragments too weakly, to the slab and to each other. A star marks what is adsorbed. Energies are electronic, with no zero-point energy unless they say so. PET-MAD ran with D3 dispersion. The slab is Ru64, with its lowest 32 atoms held, in a cell of 1.02 nm² by 22.5 Å, with a dipole correction. Its k-mesh is 2×2 shifted for structures and 3×3 shifted for energies, which are extrapolated from a Gaussian smearing of 0.2 eV. Each energy had a search for lower electronic states. rev-vdW-DF2's also tested for a magnet, and the other methods have spin only where it found one. In a bond or a structure the slab's atoms are marked (s) and the layer's (l), and z is from the slab's highest atom under the layer alone. Atoms count as bonded within 1.22 times the sum of their covalent radii plus 0.1 Å, and hollows of different stacking aren't told apart. Wavenumbers are with the slab held still, so by the reduced mass the stretch of a bond to one of its atoms is too low, by up to about half where that atom is much the lighter. The layer is held still too, so the stretch of a heavy atom's bond to one of its light atoms can be several times too low. The layer's copies are spectators, and whatever the equation names is added to them. Every structure has that same count, which stay whole on the slab but are arranged anew, and its energy is taken against the layer alone, as its own search arranged it, which needn't be the lowest way. What is added can squeeze the spectators into the rest of a small cell, which can cost more than on a wide face at this coverage. Only a metal atom that is added, bare or in a complex, may bond to spectators, and not if one of its ligands is their like. Any other bond to one counts as another species, and so as another step. Whether such a layer would form, or last at a process's temperature, isn't tested here. Each reactant and product is at its lowest found, in a cell of its own with the whole layer.", "the_layer_alone_in_rev-vdW-DF2": {"copies_by_their_bonds": {"Cl to 3 Ru": 4, "Cl to 2 Ru": 2}}, "search": "The learned potential PET-MAD began 18 scans and 40 guesses with the bonds half made, tried tops in 112 further arrangements of the spectators, and refined the lowest. DFT tried 2 of its lowest paths, and a lower one may exist. Moves between sites, of the spectators too, are taken to be faster than the step.", "known_errors": ["Against 15 barriers of small molecules on Ru, Rh, Ir and NiAl, derived from measurements (three are those of functionals that match molecular beams, one of them RPBE), the mean absolute error was 0.41 eV (46% of the mean size) in rev-vdW-DF2, 0.50 (55%) in r²SCAN+rVV10, 0.35 (39%) in optB88-vdW and 0.16 (18%) in RPBE. On average rev-vdW-DF2 put the 7 from the gas 0.56 eV (77%) too low, the 5 splittings on the surface 0.29 eV (31%) too low and the 3 recombinations 0.28 eV (22%) too high. In rev-vdW-DF2, 29 differences between them of over 0.2 eV (0.87 on average) were 58% off, and 86% had the right sign. So rev-vdW-DF2 missed our pass mark (0.2 eV and 25%, with differences under 50% off and 85% right in sign). RPBE met it. Trends between faces are barely tested. No measured case had a halogen, a precursor or a large ligand, or was on Mo or a silicide.", "That check is of clean faces. Among spectators only two values were checked, water's binding among O on Ru and CO's barrier to burning among O on Rh (with 0.44 of a layer, against the measured 0.5), and the mean absolute error was 0.18 eV (20% of the mean size) in rev-vdW-DF2, 0.33 (37%) in r²SCAN+rVV10, 0.18 (21%) in optB88-vdW and 0.27 (30%) in RPBE. These are too few for a pass.", "A lower arrangement may exist. A fragment that is no step's reactant has seldom had such a start.", "Of 161 random states and tops on covered faces, a search twice as long from another seed found one lower by over 0.1 eV for 29 (18%), by 1.12 eV at most, and only a higher one for 25. It found one for 1 of the 2 that had none.", "In 14 random cases with no spin in the narrower cells, VASP's r²SCAN+rVV10 gave the saddles' heights over their two ends within 0.008 eV of this program's on average (1.0% of their mean size), and 0.04 eV at worst."], "outcome": "The top is a saddle that was converged on DFT's forces, with a negative curvature along its mode. DFT relaxations from its two sides gave the structures before and after it. Those could stop at 0.05 eV/Å, so either may be a shelf and no true minimum.", "top_above_the_reactants_eV": {"covered": {"rev-vdW-DF2": 1.38, "r²SCAN+rVV10": 1.53, "optB88-vdW": 1.43, "RPBE": 1.29, "range": "0.24 eV, 17% of their mean size (0.15 eV without RPBE)"}}, "top_above_the_products_eV": {"covered": {"rev-vdW-DF2": 0.15, "r²SCAN+rVV10": 0.23, "optB88-vdW": 0.21, "RPBE": 0.02, "range": "0.21 eV, 138% of their mean size (0.08 eV without RPBE)"}}, "reaction_energy_eV": {"covered": {"rev-vdW-DF2": 1.23, "r²SCAN+rVV10": 1.3, "optB88-vdW": 1.22, "RPBE": 1.27, "range": "0.08 eV, 6% of their mean size (0.08 eV without RPBE)", "signs": "agree"}}, "rates": {"about": "By transition-state theory, at kT/h over the highest in free energy of the top and the two sides, with no tunnelling, diffusion or count of equivalent paths. Where two fragments meet, a constant is per site, and is to be multiplied by both coverages. The adsorbate's atoms vibrate harmonically on a rigid slab, with imaginary modes and those under 50 cm⁻¹ raised to that, which understates the entropy of what is loosely bound. They leave out the layer's own vibrations and the entropy of its arrangements.", "°C": [200, 300, 400], "forward": {"rev-vdW-DF2_zero_point_change_to_the_top_eV": -0.17, "rev-vdW-DF2_prefactor_over_the_top_at_300_°C_per_s": "7.8e+12", "log10_rate_constant_per_s": {"rev-vdW-DF2": [-0.1, 2.2, 3.8], "r²SCAN+rVV10": [-1.6, 1.0, 2.8], "optB88-vdW": [-0.6, 1.8, 3.5], "RPBE": [0.5, 2.7, 4.3], "range": [2.1, 1.7, 1.5], "range_without_RPBE": [1.5, 1.2, 1.0]}}, "backward": {"rev-vdW-DF2_zero_point_change_to_the_top_eV": -0.06, "rev-vdW-DF2_prefactor_over_the_top_at_300_°C_per_s": "1.2e+13", "log10_rate_constant_per_s": {"rev-vdW-DF2": [12.1, 12.3, 12.4], "r²SCAN+rVV10": [11.3, 11.6, 11.9], "optB88-vdW": [11.5, 11.8, 12.0], "RPBE": [13.0, 13.1, 13.1], "range": [1.7, 1.5, 1.2], "range_without_RPBE": [0.8, 0.7, 0.5]}}}, "in_rev-vdW-DF2": {"apart": {"H2O*": "O to 1 Ru", "Cl*": "Cl to 2 Ru", "HCl*": "Cl to 1 Ru", "OH*": "O to 2 Ru"}, "along_the_path": {"before": {"eV_against_the_top_on_the_structures_mesh": -1.28, "parting_O1–H2_Å": 1.0, "forming_H2–Cl4_Å": 1.99, "bonded": "O to 1 Ru; Cl to 1 Ru"}, "top": {"eV_against_the_top_on_the_structures_mesh": 0.0, "parting_O1–H2_Å": 1.34, "forming_H2–Cl4_Å": 1.45, "bonded": "O to 1 Ru"}, "after": {"eV_against_the_top_on_the_structures_mesh": -0.01, "parting_O1–H2_Å": 1.54, "forming_H2–Cl4_Å": 1.37, "bonded": "O to 1 Ru"}}, "at_the_top": {"bonds_to_the_slab_Å": {"O1–Ru(s)": [2.02]}, "own_bonds_Å": {"O1–H3": 0.98, "H2–Cl4": 1.45}, "bader_charge_e": -0.56, "bader_charges_e": {"O1": -1.06, "H2": 0.47, "H3": 0.56, "Cl4": -0.53}, "work_function_eV": {"the_layer_alone": 5.26, "with_it": 5.95}, "wavenumbers_cm-1": "134i 62 81 133 167 195 361 746 832 1006 1150 3627", "to_the_nearest_spectators_Å": ["H3–Cl(l) 2.82", "Cl4–Cl(l) 3.34", "Cl4–Cl(l) 3.35"], "structure_Å": "O1 0.00 0.00 2.05; H2 -0.02 -1.08 2.84; H3 -0.46 0.75 2.47; Cl4 0.01 -2.28 3.66; Ru(s) 0.04 0.03 0.03; Cl(l) -0.62 3.54 2.05; Cl(l) -2.69 -3.18 1.90; Cl(l) 2.86 -1.82 1.95"}}, "notes": ["The clean face's top is no saddle."], "run_times": ["a search for a fragment's layers with the learned potential PET-MAD (77 atoms): 969 s on 16 vCPUs (AMD EPYC).", "anneals by molecular dynamics, and relaxations with a learned potential, and not DFT (70 atoms): 92 s on one shared H100.", "relaxations with a learned potential, and not DFT (70 atoms): 1 s on one shared H100.", "rev-vdW-DF2 relaxation of a slab in our DFT code, 4 runs (70 atoms): 33 to 39 s each on 16 vCPUs (AMD EPYC).", "rev-vdW-DF2 single point on a slab in our DFT code, with a search for lower electronic states, 3 runs (70 to 74 atoms): 41 to 491 s each on 16 vCPUs (AMD EPYC, Intel Xeon).", "a search for a fragment's poses with the learned potential PET-MAD (67 atoms): 61 s on 16 vCPUs (AMD EPYC).", "a search for a step's saddles with the learned potential PET-MAD, 2 runs (68 to 74 atoms): 1,644 to 2,242 s each on 16 vCPUs (AMD EPYC).", "a search for a fragment's poses among spectators with the learned potential PET-MAD (73 atoms): 205 s on 16 vCPUs (AMD EPYC).", "rev-vdW-DF2 search for a saddle and its ends in our DFT code, with the learned potential PET-MAD choosing the steps (74 atoms): 715 s on 16 vCPUs (AMD EPYC).", "r²SCAN+rVV10 single point on a slab in our DFT code, with a search for lower electronic states, 2 runs (70 to 74 atoms): 127 to 159 s each on 16 vCPUs (AMD EPYC, Intel Xeon).", "optB88-vdW single point on a slab in our DFT code, with a search for lower electronic states, 2 runs (70 to 74 atoms): 43 to 206 s each on 16 vCPUs (AMD EPYC, Intel Xeon).", "RPBE single point on a slab in our DFT code, with a search for lower electronic states, 2 runs (70 to 74 atoms): 26 to 56 s each on 16 vCPUs (AMD EPYC).", "rev-vdW-DF2 force constants of an adsorbate by finite differences in our DFT code (74 atoms): 515 s on 16 vCPUs (AMD EPYC)."]}